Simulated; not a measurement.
{"formula": "TiNiAu", "space_group": "I4mm", "property": "optical response and colour of a metal", "method": {"name": "r²SCAN", "program": "dft", "known_error": "In our tests on 21 metals, its reflectance near 633 nm missed the measured one by 4 percentage points in the median, but by 19 to 28 in copper, TiN and AuAl₂, and in an earlier test by 38 in VN."}, "notes": ["The spectrum is that of independent particles, without local fields or spin–orbit coupling. The free electrons' damping isn't calculated, but taken as 0.1 eV. The transitions between bands are smeared by 0.1 eV, and their lifetimes, which would smooth peaks and dips, are left out.", "A reflectance is a flat surface's at normal incidence, and the colour is that of its mirror reflection in daylight. They and ε are means over polarisations. The film is free-standing and has that mean ε, and the sunlight is AM1.5G. The sphere is far smaller than the wavelength, and a value for a range is a mean over photon energy.", "r²SCAN puts the filled d bands of Au too high, so any transitions from them begin too low, in a true metal by some tenths of an eV.", "The lowest plasmon is taken as the first energy at which ε₁ rises through zero with an ε₂ under 2, or under 5 if that zero is sharp. The strongest peak of energy loss can lie far higher. Over 8 eV ε₁ often grazes zero, so the plasmon can be many eV wide, and another zero could have counted. Its energy hasn't been tested against measurement."], "structure": {"cell": {"a": 3.214, "c": 8.396}, "sites": [["Ti", "2a", 0, 0, 0], ["Ni", "2a", 0, 0, 0.3594], ["Au", "2a", 0, 0, 0.6807]], "relaxed_in": "r²SCAN", "starting_structure": "a calculated one, made by putting other elements into a structure from the Materials Project or the Crystallography Open Database and relaxing it with the learned potential PET-OMat"}, "values": {"unscreened_plasma_energy_of_free_electrons_eV": 3.85, "least_unscreened_plasma_energy_over_polarisations_eV": 2.68, "polarisation_of_plasmon_and_onset": "across c", "lowest_plasmon_eV": 12.38, "interband_onset_eV": 0.44, "reflectance_percent": {"450 nm": 61, "550 nm": 52, "633 nm": 49, "650 nm": 49}, "permittivity_at_633_nm": {"ε1": 17, "ε2": 20}, "interband_ε2": {"0.5 eV": 2.9, "0.75 eV": 20, "1 eV": 18, "1.25 eV": 10, "1.5 eV": 20, "2 eV": 20, "3 eV": 27, "5 eV": 7.2}, "colour_CIELAB": {"L*": 78, "a*": -1, "b*": -7, "C*": 7}, "sunlight_absorbed_by_an_opaque_piece_percent": 48, "daylight_through_a_10_nm_film_percent": 16, "width_of_hyperbolic_range_eV": 0.1, "absorption_of_a_small_sphere_in_water_um2_per_um3": {"400 to 700 nm": 7.2, "700 to 1350 nm": 3.9}, "mean_interband_ε2_from_800_to_2500_nm": 15}, "ground_state": {"method": "r²SCAN", "program": "dft", "energy_above_hull_meV_per_atom": 10, "magnetic_order": "none"}, "notes_on_the_results": {"notes": ["The free electrons' plasma energy is 3.85 eV (4.3 across c and 2.7 along c). The plasmon is given for light polarised across c, where the crystal conducts best. That polarisation's ε₁ first rises through zero at 0.67 eV, but with an ε₂ of 18 that is too damped to count as a plasmon. The lowest zero that is sharp, or has little loss, is the plasmon at 12.38 eV.", "Up to 8 eV, the mean ε₂ of the transitions between bands has local peaks of 25 at 0.9 eV and 36 at 2.6 eV. For light polarised across c, the ε₂ of the transitions between bands first reaches 1 at 0.44 eV. A clear window, in which it stays under 1 just above the plasmon, is looked for only where the plasmon lies under 5 eV.", "At 633 nm, depending on the polarisation, it reflects 47% across c and 54% along c, a contrast of 8 points by the unrounded values.", "Between 0.5 and 5 eV, a small sphere of it in water absorbs with its most prominent peak at 1.08 eV, where its cross-section for each volume is 5.5 μm² per μm³ and ε is 2.2 + 14i for the polarisation that absorbs most. By 5 eV that cross-section has risen further, to 74. The sphere's plasmon needs ε₁ near −3.5 and a small ε₂.", "From 0.47 eV to 0.57 eV the crystal is hyperbolic: ε₁ is negative for one polarisation and positive for another, and in both larger in size than ε₂. The loss matters least at 0.52 eV, where ε is −29 + 16i across c and 18 + 9.6i along c. Its lower end is set by the positive ε₁, and just beyond it ε is 8.5 + 9.3i along c. Its upper end is set by the negative ε₁, and just beyond it ε is −15 + 15i across c."]}, "run_times": {"this_property": ["r²SCAN single point with independent-particle optics (3 atoms, 1,600 k-points, 800-point k-mesh for the optics, 50 bands, k·p interpolation between the k-points): 38 s on 4 vCPUs (AMD EPYC)."]}}